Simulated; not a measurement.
{"material": "GaN with La on 4.17% of the cation sites, stress-free", "wanted": "its permittivity, stiffness and piezoelectric constants", "series": ["GaN with 2 X on cation sites, in a cell of 48 formula units, stress-free: the element X changes", "Wurtzites with 2 La on cation sites, in a cell of 48 formula units, stress-free: the host changes", "GaN with n La on cation sites, in a cell of 48 formula units, stress-free: the number n changes"], "method": "Plane-wave PAW DFT in our DFT code, at 0 K, in a neutral periodic cell of 48 formula units, Ga46La2N48, with a smooth cutoff centred at 570 eV (510 in HSE06). Structures were searched with the learned potential PET-MAD, and relaxed on the forces of r²SCAN+rVV10. The cations are in one fixed quasi-random arrangement. The cell's a and c are relaxed, and it keeps its hexagonal shape. Values in r²SCAN, PBEsol, LDA and HSE06 are each relaxed again in that functional, on its own lattice. Gaps are between the last filled and the first empty level on four k-points that include Γ, after a search for lower electronic states. Optical permittivities and Born charges are by perturbation theory, on k-points that our DFT code refines. The ions' harmonic response, the stiffness and the Berry phases are by finite differences on a shifted 2×2×2 k-mesh, and in HSE06 on those four points.", "definitions": "Permittivities are relative and at fixed strain, stiffnesses are at fixed field, and piezoelectric constants are the proper ones. All are those of one domain, with no part from moving walls, hopping defects or a change of phase. Axis 3 is c, from a cation to the anion that it bonds along c, and the tensors are averaged about it. d33f = e33/C33 and e31f = e31 − e33·C13/C33 are a clamped film's, kt² = e33²/(e33² + ε₀·ε33·C33), and the sound speed is the longitudinal one at open circuit. The effective polar frequency is that at which one vibration with all the Born charges' strength would give the ions' part of the permittivity. The shifts are means along axis 3, for a field or a strain along it, and linearity is tested only there. Coordinations are Hoppe's effective ones.", "known_errors": ["Mean errors of r²SCAN+rVV10 against measurements at room temperature, with marks that were set beforehand: undoped wurtzites' stiffness, 5% on 15 values (mark 10%); undoped wurtzites' piezoelectric constants, 17% on 6 values (mark 20%); undoped wurtzites' static permittivity, 8% on 5 values (mark 15%); d33 in wurtzite alloys other than AlScN, 57% on 4 values (mark 30%), which misses; their gain in d33, 37% on 6 changes with doping (mark 50%); wurtzites' optical permittivity, 12% on 11 values (mark 10%) and 37% on 5 changes with doping (mark 50%), which misses.", "For GaN alone, the sizes were off by these amounts: static permittivity +0 to +1% (2 values); stiffness −2 to +5% (5 values); optical permittivity +1% (1 value).", "Most alloys' measured values are films' or resonators', and laboratories differ by up to about half, so that error may not all be the method's. Strained films, GaN's piezoelectric constants and hosts other than AlN, GaN and ZnO weren't checked against measurements.", "Against denser k-meshes, in three alloys, the semilocal permittivities, stiffnesses and e33 moved by 0.2% at most, and the shears' e by under 2%.", "In 8 polar cells VASP, along our DFT code's patterns of shifts, differed on average by 12.6% in the ions' part of ε33, 1.2% in e33 and 0.3% in C33.", "In 12 nitride alloys, the standard deviation between two or three quasi-random arrangements was 0 to 8% in e33, 1 to 12% in d33f and 0 to 5% in ε33."], "phases": {"wurtzite": {"static_permittivity_33": {"r²SCAN+rVV10": 11.45, "r²SCAN": 11.55, "PBEsol": 12.16, "LDA": 11.67, "HSE06": 11.12}, "static_permittivity_11": {"r²SCAN+rVV10": 10.35, "r²SCAN": 10.41, "PBEsol": 10.95, "LDA": 10.56, "HSE06": 9.98}, "optical_permittivity_33": {"r²SCAN+rVV10": 5.75, "r²SCAN": 5.74, "PBEsol": 6.28, "LDA": 6.07, "HSE06": 5.39}, "optical_permittivity_11": {"r²SCAN+rVV10": 5.61, "r²SCAN": 5.6, "PBEsol": 6.11, "LDA": 5.92, "HSE06": 5.26}, "e33_C_per_m2": {"r²SCAN+rVV10": 0.85, "r²SCAN": 0.78, "PBEsol": 0.83, "LDA": 0.89, "HSE06": 0.83}, "e31_C_per_m2": {"r²SCAN+rVV10": -0.46, "r²SCAN": -0.42, "PBEsol": -0.45, "LDA": -0.49, "HSE06": -0.43}, "e15_C_per_m2": {"r²SCAN+rVV10": -0.37, "r²SCAN": -0.34, "PBEsol": -0.35, "LDA": -0.39, "HSE06": -0.34}, "d33_pm_per_V": {"r²SCAN+rVV10": 3.2, "r²SCAN": 3.0, "PBEsol": 3.4, "LDA": 3.4, "HSE06": 3.1}, "d31_pm_per_V": {"r²SCAN+rVV10": -1.7, "r²SCAN": -1.6, "PBEsol": -1.8, "LDA": -1.8, "HSE06": -1.6}, "d15_pm_per_V": {"r²SCAN+rVV10": -4.3, "r²SCAN": -3.9, "PBEsol": -4.3, "LDA": -4.5, "HSE06": -3.8}, "d33f_pm_per_V": {"r²SCAN+rVV10": 2.3, "r²SCAN": 2.15, "PBEsol": 2.39, "LDA": 2.41, "HSE06": 2.26}, "e31f_C_per_m2": {"r²SCAN+rVV10": -0.69, "r²SCAN": -0.64, "PBEsol": -0.69, "LDA": -0.75, "HSE06": -0.66}, "thickness_coupling_kt2_percent": {"r²SCAN+rVV10": 1.9, "r²SCAN": 1.6, "PBEsol": 1.8, "LDA": 2.0, "HSE06": 1.9}, "C33_GPa": {"r²SCAN+rVV10": 368, "r²SCAN": 363, "PBEsol": 346, "LDA": 371, "HSE06": 366}, "C11_GPa": {"r²SCAN+rVV10": 333, "r²SCAN": 330, "PBEsol": 314, "LDA": 334, "HSE06": 336}, "C12_GPa": {"r²SCAN+rVV10": 134, "r²SCAN": 129, "PBEsol": 125, "LDA": 135, "HSE06": 130}, "C13_GPa": {"r²SCAN+rVV10": 102, "r²SCAN": 99, "PBEsol": 97, "LDA": 106, "HSE06": 101}, "C44_GPa": {"r²SCAN+rVV10": 87, "r²SCAN": 88, "PBEsol": 82, "LDA": 86, "HSE06": 90}, "sound_speed_along_c_km_per_s": {"r²SCAN+rVV10": 7.79, "r²SCAN": 7.76, "PBEsol": 7.57, "LDA": 7.74, "HSE06": 7.79}, "gap_eV": {"r²SCAN+rVV10": 2.19, "r²SCAN": 2.19, "PBEsol": 1.72, "LDA": 1.92, "HSE06": 3.09}, "lattice_constants_A": {"r²SCAN+rVV10": [3.21, 5.219], "r²SCAN": [3.217, 5.23], "PBEsol": [3.215, 5.227], "LDA": [3.185, 5.182], "HSE06": [3.218, 5.222]}, "what_explains_them_in_r²SCAN+rVV10": {"c_over_a": 1.626, "mean_u": 0.3772, "least_and_most_buckling_of_a_column_A": [0.44, 0.69], "volume_per_cation_site_A3": 23.28, "density_g_per_cm3": 6.177, "by_element": {"Ga": {"coordination": 4.0, "bond_A": 1.95, "bader_charge_e": 1.66, "born_charge_11_33_e": [2.65, 2.78], "shift_against_N_pm_per_MV_per_cm": 0.25, "shift_against_N_pm_per_percent_of_strain": 0.79}, "La": {"coordination": 4.0, "bond_A": 2.312, "bader_charge_e": 1.85, "born_charge_11_33_e": [3.89, 4.11], "shift_against_N_pm_per_MV_per_cm": 0.45, "shift_against_N_pm_per_percent_of_strain": 2.8}, "N": {"coordination": 3.9, "bond_A": 1.952, "bader_charge_e": -1.67, "born_charge_11_33_e": [-2.7, -2.83]}}, "largest_shear_stress_that_the_held_shape_leaves_GPa": 0.2, "effective_polar_frequency_11_33_per_cm": [527, 505], "ions'_part_of_the_permittivity_33": {"linear": 5.7, "between fields of ±1 MV/cm": 5.7}, "with_the_ions_clamped": {"e33_C_per_m2": -0.9, "C33_GPa": 438}, "ions'_part_of_e33_C_per_m2": {"linear": 1.75, "between strains of ±0.5%": 1.75}}}}, "changes": {"from": "GaN, stress-free", "the wurtzite phase's static permittivity along c": {"r²SCAN+rVV10": 0.91, "r²SCAN": 0.92, "PBEsol": 0.97, "LDA": 0.97, "HSE06": 0.84, "methods_agree_on_the_sign": "yes"}, "the wurtzite phase's e33, in C/m²": {"r²SCAN+rVV10": 0.06, "r²SCAN": 0.05, "PBEsol": 0.08, "LDA": 0.08, "HSE06": 0.06, "methods_agree_on_the_sign": "yes"}, "the wurtzite phase's d33 with its plane clamped, in pm/V": {"r²SCAN+rVV10": 0.34, "r²SCAN": 0.33, "PBEsol": 0.43, "LDA": 0.43, "HSE06": 0.34, "methods_agree_on_the_sign": "yes"}, "the wurtzite phase's thickness coupling kt², in %": {"r²SCAN+rVV10": 0.3, "r²SCAN": 0.2, "PBEsol": 0.3, "LDA": 0.3, "HSE06": 0.3, "methods_agree_on_the_sign": "yes"}, "the wurtzite phase's C33, in GPa": {"r²SCAN+rVV10": -36, "r²SCAN": -36, "PBEsol": -36, "LDA": -38, "HSE06": -35, "methods_agree_on_the_sign": "yes"}}, "r²SCAN+rVV10_structure_of_the_wurtzite_phase": {"cell_A": [[9.629, 0.0, 0.0], [0.0, 11.119, 0.0], [0.0, 0.0, 10.438]], "fractional_positions": {"Ga": "0.9994 0.0019 0.0000; 0.1642 0.2528 0.9994; 0.0034 0.1679 0.2504; 0.1652 0.4202 0.2498; 0.9971 0.9983 0.4993; 0.1646 0.2596 0.4994; 0.0010 0.1666 0.7486; 0.1664 0.4179 0.7495; 0.9992 0.4998 0.9999; 0.1661 0.7469 0.0007; 0.0026 0.6677 0.2493; 0.1604 0.9127 0.2434; 0.9957 0.4993 0.4997; 0.1604 0.7441 0.4984; 0.0015 0.6653 0.7506; 0.1644 0.9147 0.7583; 0.3321 0.0012 0.0019; 0.5012 0.2504 0.0000; 0.3295 0.1752 0.2444; 0.4992 0.4100 0.2486; 0.5020 0.2582 0.4984; 0.3322 0.1694 0.7580; 0.4976 0.4152 0.7507; 0.3330 0.4998 0.9999; 0.4941 0.7508 0.9933; 0.3280 0.6681 0.2494; 0.4998 0.9189 0.2409; 0.3338 0.5010 0.4983; 0.5041 0.7446 0.5098; 0.3309 0.6655 0.7491; 0.5015 0.9180 0.7591; 0.6690 0.0017 0.9998; 0.8342 0.2483 0.9997; 0.6666 0.1655 0.2490; 0.8346 0.4082 0.2483; 0.6720 0.9963 0.4972; 0.8335 0.2467 0.4994; 0.6660 0.1665 0.7483; 0.8357 0.4134 0.7514; 0.6673 0.4934 0.9946; 0.8391 0.7539 0.9943; 0.8402 0.9230 0.2490; 0.6709 0.4949 0.5108; 0.8368 0.7517 0.5097; 0.6679 0.6657 0.7515; 0.8338 0.9194 0.7499", "La": "0.3363 0.0013 0.4954; 0.6655 0.6681 0.2531", "N": "0.0027 0.0060 0.1859; 0.1630 0.2560 0.1858; 0.0030 0.1662 0.4391; 0.1634 0.4239 0.4375; 0.0021 0.0000 0.6879; 0.1672 0.2510 0.6882; 0.0009 0.1670 0.9361; 0.1661 0.4182 0.9375; 0.9966 0.5006 0.1883; 0.1655 0.7465 0.1866; 0.9939 0.6628 0.4381; 0.1414 0.9015 0.4268; 0.9990 0.4993 0.6876; 0.1661 0.7503 0.6871; 0.0014 0.6647 0.9363; 0.1647 0.9145 0.9454; 0.3287 0.0050 0.1957; 0.5003 0.2461 0.1861; 0.3326 0.1985 0.4270; 0.5045 0.4232 0.4376; 0.3318 0.0006 0.7178; 0.4985 0.2490 0.6874; 0.3320 0.1695 0.9446; 0.4969 0.4154 0.9367; 0.3348 0.5002 0.1890; 0.4713 0.7621 0.1735; 0.3347 0.6682 0.4392; 0.5299 0.8961 0.4232; 0.3332 0.4997 0.6863; 0.4981 0.7518 0.6966; 0.3303 0.6644 0.9348; 0.5019 0.9194 0.9438; 0.6696 0.0003 0.1864; 0.8359 0.2437 0.1880; 0.6642 0.1649 0.4381; 0.8326 0.4123 0.4380; 0.6650 0.9996 0.6865; 0.8336 0.2480 0.6870; 0.6668 0.1675 0.9365; 0.8365 0.4137 0.9372; 0.6674 0.4723 0.1770; 0.8594 0.7658 0.1769; 0.6724 0.6614 0.4753; 0.8352 0.9155 0.4381; 0.6673 0.4957 0.6975; 0.8362 0.7520 0.6963; 0.6675 0.6660 0.9442; 0.8340 0.9205 0.9355"}}, "run_times": ["one phase's search with PET-MAD, and its r²SCAN+rVV10 relaxations in our DFT code (96 atoms): 131 s on 4 vCPUs (AMD EPYC).", "one phase's search with PET-MAD, and its r²SCAN+rVV10 relaxations in our DFT code (96 atoms): 97 s on 8 vCPUs (AMD EPYC).", "r²SCAN+rVV10 relaxations and responses to fields and strains, for 1 phase, in our DFT code (96 atoms): 127 s on one H200.", "the phases relaxed again in r²SCAN, in our DFT code, with steps from PET-MAD (96 atoms): 76 s on 4 vCPUs (AMD EPYC).", "r²SCAN relaxations and responses to fields and strains, for 1 phase, in our DFT code (96 atoms): 82 s on one H200.", "the phases relaxed again in PBEsol, in our DFT code, with steps from PET-MAD (96 atoms): 41 s on 4 vCPUs (AMD EPYC).", "PBEsol relaxations and responses to fields and strains, for 1 phase, in our DFT code (96 atoms): 72 s on one H100.", "the phases relaxed again in LDA, in our DFT code, with steps from PET-MAD (96 atoms): 65 s on 4 vCPUs (AMD EPYC).", "LDA relaxations and responses to fields and strains, for 1 phase, in our DFT code (96 atoms): 76 s on one H200.", "HSE06 relaxations and responses to fields and strains, for 1 phase, in our DFT code (96 atoms): 210 s on one H200."]}